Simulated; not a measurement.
{"formula": "Tl2HgSiF6", "space_group": "C2/m", "property": "relaxed structure and formation energy", "method": {"name": "r²SCAN", "program": "our DFT code", "known_error": "On oxides and halides in our tests, it missed measured formation enthalpies by 0.07 eV per atom and volumes by 1% on average. Its competing phases and elements may have used any of our builds. Put on one zero, their energies agreed within 0.13 meV per atom in nine of ten, but about one magnetic run in fifty ended in another state."}, "notes": ["The values with spin–orbit coupling rest on a further run, with no atom moved. All the others leave it out. In our tests on six compounds, our DFT code and VASP differed by 0.01 eV per atom on average in the coupling's effect on the formation energy.", "The hull is built from a list of measured and predicted phases of these elements, in the same method. Most of those were relaxed by a learned potential and then loosely by DFT, which in a few left the potential's cell as it was.", "Without spin–orbit coupling, which lowers free atoms of Tl, Pb, Bi and Po, the cohesive energy is too high.", "A label such as F1 counts that element's sites, in the structure's order.", "Our list of phases has no other structure of this formula, so none was compared.", "Without spin–orbit coupling, the gap in r²SCAN of a halide of Tl or Pb is typically about 10% too narrow.", "With spin–orbit coupling a gap in r²SCAN is usually too narrow, so it needn't be nearer the real one than the gap without."], "structure": {"cell": {"a": 10.162, "b": 5.511, "c": 7.12, "beta": 114.86}, "sites": [["Tl", "4i", 0.2499, 0, 0.7626], ["Hg", "2a", 0, 0, 0], ["Si", "2d", 0, 0.5, 0.5], ["F", "4i", 0.3697, 0, 0.2539], ["F", "8j", 0.0917, 0.2818, 0.4352]], "relaxed_in": "r²SCAN", "before_relaxation": {"source": "a calculated one from the Alexandria database", "space_group": "P-1", "cell": {"a": 5.954, "b": 5.995, "c": 7.098, "alpha": 65.31, "beta": 89.08, "gamma": 62.75}, "sites": [["Tl", "2i", 0.2513, 0.4946, 0.7556], ["Hg", "1a", 0, 0, 0], ["Si", "1f", 0.5, 0, 0.5], ["F", "2i", 0.2025, 0.19, 0.5449], ["F", "2i", 0.3817, 0.8278, 0.4247], ["F", "2i", 0.408, 0.2583, 0.2415]]}}, "values": {"formation_energy_eV_per_atom": -2.549, "energy_above_hull_meV_per_atom": 35, "cohesive_energy_eV_per_atom": 4.01, "band_gap_eV": 3.08, "gap_is_direct": false, "least_direct_gap_eV": 4.0, "density_g_per_cm3": 6.9, "volume_Å3_per_atom": 18.09, "magnetic_order": "none", "formation_energy_with_spin_orbit_eV_per_atom": -2.502, "band_gap_with_spin_orbit_eV": 2.89, "least_direct_gap_with_spin_orbit_eV": 3.61, "dimensions_of_bonding": 3, "is_polar": false, "nearest_neighbours_Å": {"Si–F": 1.7, "Tl–F": 2.7, "Hg–F": 3.23}, "neighbours": {"Tl": "9 F at 2.70 to 3.51 Å and 3 Hg (1 at 3.59 and 2 at 3.65 Å) [1 more F at 3.92 Å]", "Hg": "10 F (4 at 3.23, 2 at 3.42 and 4 at 3.82 Å) and 6 Tl (2 at 3.59 and 4 at 3.65 Å) [4 more F at 4.56 Å]", "Si": "6 F at 1.70 Å [SiF₆ octahedron]", "F1": "1 Si at 1.70 Å, 3 Tl (2 at 2.99 and 1 at 3.18 Å) and 3 Hg (1 at 3.42 and 2 at 3.82 Å)", "F2": "1 Si at 1.70 Å, 2 Tl at 2.70 and 2.82 Å and 1 Hg at 3.23 Å"}, "shortest_distances_of_other_pairs_Å": {"Tl–Si": 3.68}, "lowest_mixture_of_other_formulas": [{"formula": "Tl2SiF6", "space_group": "Fm-3m", "share_of_atoms": 0.9, "formation_energy_eV_per_atom": -2.872, "structure_is_from": "the Materials Project"}, {"formula": "Hg", "share_of_atoms": 0.1}], "energy_above_that_mixture_meV_per_atom": 35}, "notes_on_the_results": {"notes": ["DFT reaches this structure both by itself and after a learned potential has taken the relaxation's first steps. No distortion of lower symmetry was looked for, except any that an order of spins or orbitals brings, so the crystal may be unstable against one.", "The crystal's relaxation began in space group P-1 with 10 atoms in the primitive cell, and ended within 0.03 Å of the higher symmetry of space group C2/m.", "Through its 9 F, Tl shares faces with 1 Tl, 3 Hg and 2 Si, edges with 4 Tl, 1 Hg and 1 Si, and corners with 6 Tl, 2 Hg and 1 Si. Through its 10 F, Hg shares faces with 6 Tl, edges with 2 Tl, 6 Hg and 4 Si, and corners with 4 Tl and 2 Si. Through its 6 F, Si shares faces with 4 Tl, edges with 2 Tl and 4 Hg, and corners with 2 Tl and 2 Hg.", "The formation energy is relative to hcp Tl, solid Hg, diamond Si and F₂ molecules.", "No moments survive from a start with parallel spins.", "The band gap is indirect, from Γ to a point near k = (0.67, 0.29, 0.26). The least direct gap lies at a point near k = (0.45, 0.22, 0.37). Here k is in the reciprocal axes of the conventional cell."]}, "run_times": {"relaxation_and_ground_state": ["The learned potential PET-MAD, first guess at the structure, which DFT may not use (10 atoms): 14 s on 4 vCPUs (Intel Xeon).", "Our DFT code, r²SCAN single point, 3 runs (10 atoms): from 8 s (48 k-points) to 12 s (60 k-points, spin-polarised) on 4 vCPUs (Intel Xeon), summing to 31 s.", "Our DFT code, r²SCAN relaxation, 4 runs (10 atoms): from 5 s (48 k-points, 4 steps) to 9 s (245 k-points, 2 steps) on 16 vCPUs, summing to 29 s.", "Our DFT code, r²SCAN single point with band energies (10 atoms, 48 k-points, bands at 195 k-points): 8 s on 16 vCPUs (Intel Xeon).", "Our DFT code, r²SCAN single point with band energies, 2 runs (10 atoms, 48 k-points): 10 s (bands at 60 k-points) and 14 s (bands at 67 k-points) on 4 vCPUs (Intel Xeon).", "Our DFT code, r²SCAN+SOC single point with band energies, 2 runs (10 atoms, 48 k-points): 9 s (bands at 16 k-points) and 12 s (with a search for the band edges over many further k-points) on 16 vCPUs.", "Together these used 20 vCPU-minutes."]}}